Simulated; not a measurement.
{"formula": "Ba2MgIn3Al4", "space_group": "P-4m2", "property": "plasma frequency and Fermi velocity", "method": {"name": "r²SCAN", "program": "The DFT code and BoltzTraP2 26.3.1", "known_error": "In our tests on 28 metals, its plasma frequencies missed the measured ones by 13% in the median and were mostly too high, most of all in the magnets Fe and FeSn, at 1.7 and 2.6 times the measured."}, "notes": ["BoltzTraP2 interpolated the bands from 3360 irreducible k-points. The sums over the Fermi surface are at 300 K, without spin–orbit coupling. The plasma frequency is Drude's, unscreened. All electrons are taken to have one mean free path λ, which isn't calculated. Correlations that make electrons heavier are left out."], "structure": {"cell": {"a": 4.732, "c": 11.861}, "sites": [["Ba", "2g", 0, 0.5, 0.2553], ["Mg", "1a", 0, 0, 0], ["In", "1b", 0.5, 0.5, 0], ["In", "2g", 0, 0.5, 0.6315], ["Al", "1c", 0.5, 0.5, 0.5], ["Al", "1d", 0, 0, 0.5], ["Al", "2g", 0, 0.5, 0.8643]], "relaxed_in": "r²SCAN", "starting_structure": "a calculated one from the Alexandria database"}, "values": {"plasma_frequency_eV": 3.31, "rms_fermi_velocity_1e5_m_per_s": 6.76, "resistivity_times_mean_free_path_1e-16_ohm_m2": 32.7, "lowest_plasma_frequency_eV": 1.53, "highest_plasma_frequency_eV": 3.91, "resistivity_times_mean_free_path_along_best_axis_1e-16_ohm_m2": 24.1, "resistivity_times_mean_free_path_along_worst_axis_1e-16_ohm_m2": 112}, "ground_state": {"method": "r²SCAN", "program": "dft", "energy_above_hull_meV_per_atom": 46, "magnetic_order": "none"}, "notes_on_the_results": {"notes": ["The plasma frequency is 3.91 eV in the ab plane and 1.53 along c, with a root mean square of 3.31. On their own k-mesh, these sums have 0.24 states per eV and atom at the Fermi level.", "The resistivity times λ is 24.1 × 10⁻¹⁶ Ω m² in the ab plane and 112 along c, with a harmonic mean of 32.7."]}, "run_times": {"this_property": ["r²SCAN single point with band energies (10 atoms, 196 k-points, bands at 40 k-points): 22 s on 4 vCPUs (AMD EPYC).", "r²SCAN single point with band energies, 11 runs (10 atoms, 196 k-points): from 10 s (bands at 90 k-points) to 56 s (bands at 1,680 k-points) on 16 vCPUs (AMD EPYC), summing to 5.3 min.", "BoltzTraP2, band interpolation and Boltzmann transport, 5 runs (10 atoms): from 3 s (5 bands, 40 irreducible k-points) to 15 s (6 bands, 1,260 irreducible k-points) on 4 vCPUs (AMD EPYC), summing to 34 s.", "BoltzTraP2, band interpolation and Boltzmann transport (10 atoms, 6 bands, 3,360 irreducible k-points): 62 s on 32 vCPUs (AMD EPYC).", "Together these used 2.0 vCPU-hours."]}}